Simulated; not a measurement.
{"formula": "Dy7Ir2Te2", "space_group": "Imm2", "property": "plasma frequency and Fermi velocity", "method": {"name": "r²SCAN", "program": "Our DFT code and BoltzTraP2 26.3.1", "known_error": "In our tests on 28 metals, its plasma frequencies missed the measured ones by 13% in the median and were mostly too high, most of all in the magnets Fe and FeSn, at 1.7 and 2.6 times the measured."}, "notes": ["BoltzTraP2 interpolated the bands from 920 irreducible k-points. The sums over the Fermi surface are at 300 K, without spin–orbit coupling. The plasma frequency is Drude's, unscreened. All electrons are taken to have one mean free path λ, which isn't calculated. Correlations that make electrons heavier are left out.", "The remaining notes are on the crystal's structure and ground state.", "Dy is calculated as trivalent, with its 4f electrons held in the core, so their moment and levels are left out. Its PAW file is pslibrary's, regenerated with an added f projector that was set by agreement with VASP.", "The ground state's values with spin–orbit coupling are our DFT code's without it, plus the changes that VASP finds in r²SCAN, since our DFT code can't add it with our PAW files that hold 4f electrons in the core."], "values": {"plasma_frequency_eV": 1.38, "rms_fermi_velocity_1e5_m_per_s": 1.83, "resistivity_times_mean_free_path_1e-16_ohm_m2": 52.9, "lowest_plasma_frequency_eV": 0.86, "highest_plasma_frequency_eV": 2.01, "resistivity_times_mean_free_path_along_best_axis_1e-16_ohm_m2": 28.4, "resistivity_times_mean_free_path_along_worst_axis_1e-16_ohm_m2": 98.5}, "structure": {"cell": {"a": 3.947, "b": 15.701, "c": 9.436}, "sites": [["Dy", "2a", 0, 0, 0], ["Dy", "4d", 0, 0.131, 0.4147], ["Dy", "4d", 0, 0.3148, 0.625], ["Dy", "4d", 0, 0.3536, 0.2682], ["Ir", "4d", 0, 0.2394, 0.9271], ["Te", "2a", 0, 0, 0.6627], ["Te", "2b", 0, 0.5, 0.7605]], "relaxed_in": "r²SCAN", "starting_structure": "a calculated one from the Materials Project"}, "ground_state": {"method": "r²SCAN", "program": "our DFT code", "energy_above_hull_meV_per_atom": 0, "magnetic_order_without_4f_moments": "none"}, "notes_on_the_results": {"notes": ["The plasma frequency is 2.01 eV along a, 0.99 along c and 0.86 along b, with a root mean square of 1.38. On their own k-mesh, these sums have 0.58 states per eV and atom at the Fermi level.", "The resistivity times λ is 28.4 × 10⁻¹⁶ Ω m² along a, 87.5 along c and 98.5 along b, with a harmonic mean of 52.9."]}, "run_times": {"this_property": ["Our DFT code, r²SCAN single point with band energies, 7 runs (11 atoms, 192 k-points): from 17 s (bands at 60 k-points) to 70 s (bands at 920 k-points) on 16 vCPUs (AMD EPYC), summing to 4.4 min.", "BoltzTraP2, band interpolation and Boltzmann transport, 4 runs (11 atoms): from 3 s (7 bands, 60 irreducible k-points) to 6 s (8 bands, 920 irreducible k-points) on 4 vCPUs, summing to 16 s.", "Together these used 71 vCPU-minutes."]}}